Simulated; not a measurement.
{"formula": "CsCuAlF6", "space_group": "Imma", "property": "band gap", "method": {"name": "HSE06, without phonons or spin–orbit coupling", "program": "dft", "known_error": "In our tests on 44 magnetic insulators of 3d metals, HSE06 missed the measured gap, mostly an edge of absorption, by 0.7 eV on average, and was usually too wide."}, "notes": ["HSE06's band edges were sought on its k-mesh, at points where the ground state's bands lie at or near their edges, and where its own levels pointed to a narrower gap. So a place that symmetry doesn't fix is usually taken from those bands, and is only rough.", "Excitations within a partly filled d shell can absorb light far below this gap.", "Coordinates of k are in the reciprocal axes of the conventional cell.", "The remaining notes are on the crystal's structure and ground state.", "r²SCAN can choose the wrong magnetic order, or give one to a crystal that really has none."], "values": {"band_gap_eV": 4.66, "gap_type": "indirect, but nearly direct", "valence_top_at": "zone-boundary point k = (0, 0, 1)", "conduction_bottom_at": "zone-boundary point k = (0.5, 0, 0.5)", "least_direct_gap_eV": 4.69, "least_direct_gap_at": "near k = (0.55, 0, 0)", "sizes_of_the_largest_moments_within_atomic_spheres_μB": {"Cu": 0.84}}, "structure": {"cell": {"a": 7.027, "b": 7.148, "c": 10.267}, "sites": [["Cs", "4e", 0, 0.25, 0.6306], ["Cu", "4c", 0.25, 0.25, 0.25], ["Al", "4a", 0, 0, 0], ["F", "4e", 0, 0.25, 0.3192], ["F", "4e", 0, 0.25, 0.957], ["F", "16j", 0.1812, 0.0376, 0.1198]], "relaxed_in": "r²SCAN", "starting_structure": "a calculated one from the Materials Project"}, "ground_state": {"method": "r²SCAN", "program": "dft", "energy_above_hull_meV_per_atom": 0, "band_gap_eV": 1.22, "magnetic_order": "antiferromagnetic"}, "run_times": {"this_property": ["HSE06 single point with band energies (18 atoms, 3×3×3 k-mesh, bands at 6 k-points, spin-polarised): 28 s on 16 vCPUs (AMD EPYC)."]}}